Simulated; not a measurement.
{"formula": "Sr3SnAs4", "space_group": "Pnma", "property": "point defect", "of": {"defect": "Si on As's site", "site": ["As", "8d", 0.1304, 0.5327, 0.9603]}, "method": {"name": "r²SCAN+rVV10 supercell at one k-point, searched from several starting structures in PBEsol, corrected for its size, and set against HSE06's band edges", "program": "VASP 6.6.1, with our DFT code for the band edges and the permittivity, and pydefect 0.10.1 for the correction", "known_error": "Twenty-four acceptors' levels were 0.26 eV from measured ones on average, and mostly too deep; formation energies were 0.5 eV off for Schottky and Frenkel pairs, nearly all in halides, and a like calculation of neutral oxygen vacancies was 0.8 eV off."}, "caution": "Some of these results are doubtful; see the notes after them.", "values": {"host_band_gap_eV": 1.15, "stable_charges": [1, 0, -1], "transition_levels": [{"charges": "+1/0", "above_valence_band_eV": 0.1, "below_conduction_band_eV": 1.04}, {"charges": "0/-1", "above_valence_band_eV": 0.3, "below_conduction_band_eV": 0.84}], "formation_energy_with_fermi_level_at_valence_band_top_eV": {"+1": 1.65, "0": 1.75, "-1": 2.05}, "formation_energy_with_fermi_level_in_mid_gap_eV": 1.48, "growth_for_these_energies": {"favours_the_defect": "most", "chemical_potentials_from_elements_at_0_K_eV": {"Si": -0.49, "As": -0.16}, "in_equilibrium_with": ["the phases into which the crystal would decompose, in its place", "solid Sr₃As₄ from the Materials Project", "solid SrAs₃ from the Materials Project", "solid Sr₄SiAs₄ from the Materials Project"]}, "unpaired_electrons": {"+1": 0, "0": 1, "-1": 0}, "capture_of_a_carrier": {"charge_before": 0, "captures": "electron", "zero_phonon_line_eV": 0.84, "relaxation_energy_eV": 0.22, "mean_phonon_energy_meV": 22, "huang_rhys_factor": 10.1, "classical_barrier_to_nonradiative_capture_eV": 0.44, "emission_peak_if_radiative_eV": 0.62, "emission_width_at_300_K_eV": 0.26}}, "structure": {"cell": {"a": 8.546, "b": 10.811, "c": 9.982}, "sites": [["Sr", "4c", 0.156, 0.25, 0.0903], ["Sr", "8d", 0.0514, 0.5536, 0.3102], ["Sn", "4c", 0.265, 0.25, 0.5425], ["As", "4c", 0.0205, 0.25, 0.3897], ["As", "4c", 0.1849, 0.25, 0.7879], ["As", "8d", 0.1304, 0.5327, 0.9603]], "relaxed_in": "r²SCAN+rVV10", "starting_structure": "a calculated one from the Alexandria database"}, "ground_state": {"method": "r²SCAN+rVV10", "program": "our DFT code", "energy_above_hull_meV_per_atom": 83, "magnetic_order": "none"}, "notes_on_the_results": {"notes": ["Charges from +1 to −1 were calculated, in a supercell of 64 atoms whose images lie 13.1 Å apart. There, at one mean-value k-point, away from Γ, VASP relaxed eleven defect structures with PBEsol, and then, with r²SCAN+rVV10, the best at each charge that the defect held. A relaxation stops, often at its first step in the second functional, once it is predicted to gain under 4 meV more in the first or 8 meV in the second, and that gain is counted. One that runs out of steps may have up to 50 meV left. The size correction (after Kumagai and Oba) uses a static permittivity of 19 to 29 by axis. Of three sites it is on the one that is lowest at a charge of −1, by 0.77 and 0.86 eV in PBEsol. Its other charges were started only there, and on another site its levels may differ.", "Aligned by the mean electrostatic potential, HSE06's valence-band top lies 0.16 eV below r²SCAN+rVV10's, and its conduction-band bottom 0.10 eV above r²SCAN+rVV10's, whose gap is 0.89 eV with the supercell's settings. These values leave out spin–orbit coupling, which hardly changes the ground state's gap. Unless it is said below, a deep level stays put while those edges move, so its depth changes by that edge's shift.", "At a charge of −1, it has 1 As at 2.42 Å and 1 Sn at 2.58 Å, where As had 1 As at 2.47 Å and 1 Sn at 2.64 Å. At a charge of 0, with one unpaired electron and 56% of the atoms' spin on one Si and one As, it has 1 As at 2.36 Å and 1 Sn at 2.63 Å, where As had 1 As at 2.47 Å and 1 Sn at 2.64 Å. At a charge of +1, it has 2 As at 2.34 to 2.60 Å and 1 Sn at 2.77 Å, where As had 1 As at 2.47 Å and 1 Sn at 2.64 Å, and lies 0.6 Å off the site.", "These energies put the crystal 83 meV per atom above its competing phases of other formulas, so it is taken as level with them, which narrows the chemical potentials' range or fixes them.", "At a charge of 0 the defect can capture an electron from the conduction-band bottom, which frees 0.84 eV. The atoms then move, by 3.0 amu^½ Å in mass-weighted distance, and give 0.22 eV to phonons, so the emission peaks at 0.62 eV. Of that relaxation, 0.06 eV is the correction for the cell's size, mostly for the ions' polarisation beyond it. The motion and its forces are only those within the cell. By the forces that set off that motion, the phonons' mean energy is 22 meV, and so the Huang–Rhys factor is 10. That makes the band 0.16 eV wide at half its height in the cold, and 0.26 eV at 300 K. The two states' parabolas cross 0.44 eV up, which is the classical barrier to capture without light. Any error in HSE06's gap passes into these energies. Stiff modes rule the phonons' mean energy, so the Huang–Rhys factor is a lower bound. In our tests in GaN, this method's emission peaks were 0.15 to 0.9 eV too low.", "No growth is in equilibrium with so unstable a crystal. Its own atoms' chemical potentials are on average 0.08 eV higher than those that are used, and one element's may be many times that, which would shift the formation energies, but not the levels.", "The level (+1/0) lies inside r²SCAN's own valence band, and would leave the gap if it moved with that edge to HSE06's. The level (+1/0) lies so near the valence-band top that the charge +1 may not be stable. The charge 0 is stable by only 0.10 eV, which is within this method's error, so it may not be stable at all. Only the nearest neighbours are listed, so longer bonds may be left out.", "The remaining notes are on the crystal's structure and ground state.", "At its size, the gap in r²SCAN+rVV10 is typically 20 to 40% too narrow, by our tests, and can be under half the real one."]}, "run_times": {"this_property": ["Our DFT code, r²SCAN single point, 2 runs (32 atoms): 9 s (54 k-points) and 12 s (3×3×3 k-mesh) on 16 vCPUs (AMD EPYC).", "Our DFT code, r²SCAN single point with band energies, 4 runs (32 atoms, 36 k-points): from 17 s (bands at 4 k-points) to 43 s (bands at 22 k-points) on 16 vCPUs, summing to 2.0 min.", "Our DFT code, HSE06 single point with band energies (32 atoms, 8 k-points, bands at 5 k-points): 3.9 min on 32 vCPUs (AMD EPYC).", "Our DFT code, r²SCAN DFPT Γ-point phonons, permittivity and Born charges with their ground state (32 atoms, 36 k-points, 288-point k-mesh for the density and further k-points of its own for the field's response): 19 min on 32 vCPUs (Intel Xeon).", "pydefect, finite-size charge corrections, 12 runs: 1 to 2 s each on 4 vCPUs, summing to 21 s.", "Its runs, timed or not, include those on the perfect crystal, and any on an element, but not those behind its hull of competing phases."]}}